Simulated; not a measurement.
{"material": "amorphous SiO₂/largely crystalline HfO₂ with an oxide layer of 50% Be and 50% P, at 3.6×10¹⁴ cations/cm²", "family": "thinner and thicker dipole layers between amorphous silica and largely crystalline hafnia", "design": {"dopant": "P", "codopant": "Be", "share": 50, "cations": 4}, "added_cations_1e14_per_cm2": {"Be": 1.81, "P": 1.81}, "method": "Learned potentials made this structure. NEP89 quenched the two films, and PET-MAD relaxed them, and then, with every mass set to 25 u, melted the middle of the stack at 5000 K, held it at 3200 K for 4.5 ps, cooled it to 1400 K in 9 ps and then to 100 K, and relaxed it. r²SCAN at 500 eV (PAW, Γ point, dipole correction) then relaxed it for up to 12 steps, towards 0.12 eV/Å. Atoms tagged 0 stayed where the potentials put them, and those tagged 2 moved as one body. The undoped stacks' and crystalline oxides' values were calculated beforehand in the DFT code, with the same PAW files. A threshold shift is the vacuum step of a blank, which is the same stack with a layer of HfO₂, less this stack's. In trials with P alone, at eight cations a cell, no chain of bonds joined the silica to the hafnia in 3 of 16 cells. The shift of such a cell is that of two separate faces with the oxide between them, and not of a bonded gate stack. The blank's layer has as many cations as this one. What HSE06 adds to the blank is taken from a blank with eight. No cell was tested for whether bonds still join the silica to the hafnia.", "check_against_measurements": "At this dose the method failed its check. With La, Al and Y, mean shifts from the blank were 0.165 V off, where predicting no shift gives 0.166, though the three came out in the measured order. From the stack with no layer, which wasn't the check's zero, they were 0.05 V off. The measured values were interpolated or scaled from other doses, and the other elements and quantities are unchecked at this one. No measured shift was compared for Be. No measured shift was compared for P.", "limits": "There is no silicon channel, gate metal or fixed charge, and the layer was put at the interface by hand. The potentials have no explicit long-range electrostatics. PET-MAD's energies favour large dipoles more than r²SCAN's do, so it probably exaggerates differences between layers. The slab's free faces can set its gap. The melt's height is fixed by an assumed volume for each oxide, which the added thickness mostly repeats.", "note": "This is one small glass. Its step scatters from glass to glass by 0.6 to 1.2 V, depending on the layer, so only the mean of many is a prediction. A state's shares are as the DFT code divides it among the atoms, and another division would give other shares.", "zero_of_the_shifts": "The blank only adds HfO₂ to HfO₂, which should shift nothing, yet its vacuum step lies 0.21 ± 0.05 V from that of the stack with no layer, for an unknown cause. So the zero of these shifts is unsure by about that much, and those from the blank were mostly more negative than the measured ones. This layer's mean shift is negative from the blank and positive from the stack with no layer, so the calculation doesn't show which way it moves a threshold.", "threshold_shift_of_all_cells_V": {"mean": -0.17, "standard_error": 0.089, "cells": 127, "mean_from_the_stack_with_no_layer": 0.041}, "r2SCAN": {"vacuum_step_hafnia_less_silica_eV": -2.209, "slab_gap_eV": 4.204, "highest_filled_state_shares": {"O": 0.95, "Si": 0.03, "Hf": 0.01, "P": 0.0, "Be": 0.01}, "lowest_empty_state_shares": {"O": 0.4, "Si": 0.0, "Hf": 0.6, "P": 0.0, "Be": 0.0}, "threshold_shift_V": 0.78, "largest_force_left_eV_per_angstrom": 0.08, "dopants": {"Be": {"effective_coordination_number": 3.28, "oxygen_bond_angstrom": 1.581, "share_of_its_oxygens_on_Si": 0.33, "share_of_its_oxygens_on_Hf": 0.67}, "P": {"effective_coordination_number": 3.91, "oxygen_bond_angstrom": 1.537, "share_of_its_oxygens_on_Si": 0.12, "share_of_its_oxygens_on_Hf": 0.75}}, "Si_O_Si_bridges": 45, "oxygens_on_one_Si": 6, "O_O_bonds": 0}, "structure_from_the_learned_potentials": {"cell_angstrom": [10.5, 10.5, 28.0], "elements": "O O O O O Si Si O O O O O O O Si O O Si O O O Si Si Si Si O O Si O O O Si O Si O O O O O O O Si O O O Si O Si O O Si Si O O Si O Si O O Si Si O O O Si O Si O O Si O Si O O O O Hf Hf O Hf Hf O O O O O O O O Hf O O Hf Hf O Hf O Hf Hf O O O Hf O Hf Hf O Hf O Hf O O O O Hf O Hf Hf O Hf O Hf O Hf O O O O O O O O O O O O O O O Hf Hf Hf O O O P O P O O O Be Be O O", "tags": "00010000110000011110000101110100111110010010011010111110110100111001111021121221221111122221212221111121122211212212122211121112221211222121211211111111111", "positions_angstrom": [[8.595, 2.858, 5.336], [7.49, 2.323, 7.646], [4.572, 2.184, 7.93], [5.288, 7.118, 12.447], [8.938, 7.068, 8.587], [7.246, 3.088, 6.237], [4.482, 1.883, 6.341], [7.182, 4.684, 6.52], [7.466, 3.478, 11.929], [3.738, 0.525, 9.859], [0.291, 10.341, 8.0], [3.583, 8.041, 5.884], [9.866, 8.601, 6.294], [5.073, 6.066, 6.448], [10.054, 2.414, 5.938], [10.006, 4.636, 11.784], [2.126, 4.843, 12.007], [4.306, 1.985, 9.541], [3.227, 2.9, 10.393], [5.875, 2.416, 5.657], [7.478, 7.368, 6.486], [3.532, 6.531, 6.488], [8.811, 2.454, 8.568], [5.798, 8.336, 11.546], [6.568, 6.095, 7.023], [8.786, 3.672, 9.608], [2.098, 8.839, 10.299], [4.129, 1.579, 13.892], [2.935, 6.519, 8.009], [3.585, 5.32, 9.928], [10.207, 0.818, 5.6], [3.209, 9.513, 6.472], [4.906, 4.322, 11.87], [0.778, 8.734, 11.203], [1.666, 9.924, 15.086], [10.464, 1.007, 13.888], [8.989, 1.133, 9.488], [2.65, 5.409, 5.674], [6.499, 6.269, 8.644], [5.744, 2.337, 10.256], [4.184, 0.282, 6.096], [2.167, 3.931, 6.215], [0.966, 5.493, 9.739], [8.343, 9.506, 8.113], [10.048, 2.59, 7.548], [7.644, 6.856, 9.648], [5.23, 2.049, 12.802], [9.527, 10.202, 9.01], [7.962, 5.791, 10.795], [0.786, 3.398, 5.512], [3.446, 4.331, 11.175], [1.324, 0.187, 13.7], [10.028, 9.331, 10.311], [4.664, 8.744, 10.441], [0.781, 5.574, 11.361], [2.064, 4.099, 7.85], [3.442, 9.45, 9.664], [2.684, 1.103, 13.364], [1.741, 9.798, 5.876], [8.572, 4.341, 11.058], [8.673, 8.107, 7.318], [3.147, 9.31, 8.074], [0.561, 7.162, 11.674], [6.224, 9.537, 12.603], [6.437, 10.254, 14.044], [3.262, 2.797, 5.811], [2.335, 5.307, 8.92], [7.089, 8.09, 10.54], [7.624, 0.843, 14.033], [5.907, 3.04, 11.715], [6.772, 9.272, 15.334], [0.245, 10.005, 6.41], [3.944, 2.738, 22.597], [5.178, 2.965, 18.991], [3.019, 4.779, 16.49], [1.503, 2.737, 22.658], [9.116, 0.912, 18.464], [2.652, 4.487, 22.232], [9.152, 7.986, 20.644], [1.18, 6.363, 17.184], [0.064, 6.236, 21.134], [9.193, 9.742, 22.594], [2.419, 6.044, 18.723], [2.642, 2.892, 18.461], [7.894, 2.538, 18.848], [4.971, 9.733, 18.987], [1.065, 9.617, 12.512], [9.192, 2.741, 22.596], [6.751, 2.739, 22.651], [2.651, 0.987, 22.231], [6.432, 0.989, 20.833], [4.99, 6.246, 18.964], [7.898, 4.488, 22.225], [3.767, 4.534, 18.546], [1.503, 9.735, 22.656], [0.066, 2.738, 21.128], [9.155, 0.995, 20.64], [1.076, 9.676, 16.918], [3.684, 1.27, 18.607], [7.779, 3.336, 15.726], [3.811, 2.872, 14.936], [10.33, 3.417, 14.725], [2.652, 7.986, 22.234], [5.135, 1.22, 17.176], [9.063, 1.697, 15.108], [5.314, 6.239, 21.124], [6.428, 4.489, 20.834], [7.899, 7.988, 22.226], [7.774, 9.657, 18.517], [6.597, 2.751, 17.359], [3.904, 0.989, 20.646], [10.182, 0.772, 16.694], [6.752, 6.239, 22.649], [3.945, 9.741, 22.603], [9.0, 8.001, 18.423], [3.903, 7.993, 20.647], [3.941, 7.895, 18.453], [7.901, 0.989, 22.223], [1.18, 0.988, 20.842], [0.067, 9.736, 21.127], [10.112, 6.209, 18.919], [9.175, 4.233, 18.632], [2.467, 10.357, 18.094], [5.314, 2.738, 21.125], [4.182, 5.283, 14.283], [7.737, 7.242, 16.967], [10.34, 2.634, 18.989], [1.178, 4.489, 20.846], [1.505, 6.236, 22.664], [3.948, 6.239, 22.6], [10.308, 9.686, 18.915], [6.753, 9.74, 22.652], [5.255, 8.223, 16.964], [10.387, 7.956, 16.96], [9.149, 4.495, 20.641], [3.901, 4.493, 20.644], [9.193, 6.238, 22.605], [7.391, 4.741, 17.88], [1.18, 7.983, 20.845], [6.214, 10.005, 17.282], [5.314, 9.74, 21.128], [7.433, 5.426, 15.967], [9.004, 5.579, 14.708], [6.43, 7.99, 20.835], [10.083, 4.784, 16.824], [4.056, 4.339, 15.438], [0.974, 5.74, 15.144], [10.25, 4.835, 15.216], [2.415, 7.954, 17.073], [6.227, 6.604, 14.932], [4.977, 0.377, 14.575], [5.225, 6.384, 13.747], [6.42, 7.817, 15.906], [7.682, 1.036, 16.835], [5.348, 4.277, 16.344]]}, "structure_after_r2SCAN": {"cell_angstrom": [10.5, 10.5, 28.0], "elements": "O O O O O Si Si O O O O O O O Si O O Si O O O Si Si Si Si O O Si O O O Si O Si O O O O O O O Si O O O Si O Si O O Si Si O O Si O Si O O Si Si O O O Si O Si O O Si O Si O O O O Hf Hf O Hf Hf O O O O O O O O Hf O O Hf Hf O Hf O Hf Hf O O O Hf O Hf Hf O Hf O Hf O O O O Hf O Hf Hf O Hf O Hf O Hf O O O O O O O O O O O O O O O Hf Hf Hf O O O P O P O O O Be Be O O", "tags": "00010000110000011110000101110100111110010010011010111110110100111001111021121221221111122221212221111121122211212212122211121112221211222121211211111111111", "positions_angstrom": [[8.595, 2.858, 5.336], [7.49, 2.323, 7.646], [4.572, 2.184, 7.93], [5.301, 7.038, 12.378], [8.938, 7.068, 8.587], [7.246, 3.088, 6.237], [4.482, 1.883, 6.341], [7.182, 4.684, 6.52], [7.496, 3.453, 11.912], [3.767, 0.479, 9.878], [0.291, 10.341, 8.0], [3.583, 8.041, 5.884], [9.866, 8.601, 6.294], [5.073, 6.066, 6.448], [10.054, 2.414, 5.938], [10.037, 4.578, 11.778], [2.153, 4.809, 11.983], [4.321, 1.94, 9.53], [3.25, 2.854, 10.391], [5.875, 2.416, 5.657], [7.478, 7.368, 6.486], [3.532, 6.531, 6.488], [8.811, 2.454, 8.568], [5.789, 8.258, 11.47], [6.568, 6.095, 7.023], [8.794, 3.677, 9.595], [2.092, 8.767, 10.246], [4.204, 1.462, 13.802], [2.935, 6.519, 8.009], [3.597, 5.286, 9.912], [10.207, 0.818, 5.6], [3.209, 9.513, 6.472], [4.938, 4.273, 11.831], [0.775, 8.664, 11.148], [1.826, 9.838, 14.989], [10.565, 0.882, 13.796], [8.993, 1.133, 9.492], [2.65, 5.409, 5.674], [6.499, 6.269, 8.644], [5.77, 2.294, 10.224], [4.184, 0.282, 6.096], [2.167, 3.931, 6.215], [0.969, 5.478, 9.736], [8.343, 9.506, 8.113], [10.048, 2.59, 7.548], [7.664, 6.825, 9.634], [5.322, 2.005, 12.779], [9.527, 10.202, 9.01], [8.004, 5.775, 10.792], [0.786, 3.398, 5.512], [3.468, 4.289, 11.149], [1.435, 0.081, 13.606], [10.025, 9.307, 10.3], [4.653, 8.659, 10.382], [0.797, 5.53, 11.354], [2.064, 4.099, 7.85], [3.438, 9.41, 9.65], [2.774, 0.998, 13.233], [1.741, 9.798, 5.876], [8.601, 4.32, 11.051], [8.673, 8.107, 7.318], [3.147, 9.31, 8.074], [0.536, 7.111, 11.65], [6.206, 9.478, 12.489], [6.491, 10.134, 13.926], [3.262, 2.797, 5.811], [2.335, 5.307, 8.92], [7.102, 8.056, 10.508], [7.701, 0.695, 13.901], [5.948, 3.001, 11.671], [6.846, 9.105, 15.173], [0.245, 10.005, 6.41], [4.061, 2.541, 22.423], [5.295, 2.761, 18.844], [2.976, 4.626, 16.355], [1.619, 2.54, 22.483], [9.231, 0.718, 18.295], [2.768, 4.29, 22.058], [9.268, 7.789, 20.469], [1.312, 6.161, 17.003], [0.18, 6.039, 20.959], [9.309, 9.545, 22.419], [2.55, 5.872, 18.559], [2.782, 2.694, 18.284], [8.011, 2.351, 18.673], [5.104, 9.527, 18.828], [1.131, 9.5, 12.466], [9.308, 2.544, 22.422], [6.867, 2.542, 22.476], [2.767, 0.789, 22.057], [6.548, 0.792, 20.658], [5.113, 6.064, 18.796], [8.014, 4.291, 22.05], [3.901, 4.346, 18.362], [1.619, 9.538, 22.482], [0.182, 2.541, 20.953], [9.271, 0.798, 20.465], [1.192, 9.483, 16.779], [3.794, 1.061, 18.443], [7.794, 3.181, 15.562], [3.834, 2.726, 14.861], [10.364, 3.262, 14.581], [2.768, 7.788, 22.059], [5.255, 1.007, 17.036], [9.138, 1.531, 14.971], [5.43, 6.042, 20.949], [6.544, 4.292, 20.659], [8.015, 7.791, 22.051], [7.912, 9.468, 18.363], [6.685, 2.565, 17.213], [4.02, 0.792, 20.471], [10.28, 0.568, 16.537], [6.868, 6.042, 22.475], [4.061, 9.544, 22.429], [9.133, 7.806, 18.249], [4.019, 7.796, 20.472], [4.037, 7.705, 18.283], [8.017, 0.792, 22.049], [1.296, 0.791, 20.667], [0.183, 9.539, 20.952], [10.236, 6.018, 18.752], [9.279, 4.043, 18.464], [2.589, 10.113, 17.992], [5.43, 2.541, 20.95], [4.233, 5.14, 14.212], [7.823, 7.096, 16.815], [10.454, 2.453, 18.805], [1.294, 4.292, 20.672], [1.621, 6.039, 22.49], [4.064, 6.042, 22.426], [10.438, 9.493, 18.748], [6.869, 9.542, 22.477], [5.338, 8.035, 16.793], [10.499, 7.772, 16.782], [9.266, 4.298, 20.466], [4.017, 4.296, 20.469], [9.309, 6.041, 22.43], [7.489, 4.554, 17.729], [1.296, 7.786, 20.67], [6.344, 9.801, 17.141], [5.43, 9.542, 20.953], [7.538, 5.276, 15.828], [9.062, 5.434, 14.522], [6.546, 7.793, 20.66], [10.12, 4.659, 16.638], [4.059, 4.19, 15.348], [1.033, 5.574, 14.944], [10.304, 4.69, 15.033], [2.518, 7.756, 16.886], [6.302, 6.412, 14.8], [5.051, 0.264, 14.488], [5.268, 6.243, 13.638], [6.502, 7.646, 15.741], [7.785, 0.856, 16.679], [5.293, 4.119, 16.346]]}, "run_times": ["melt and quench of 2 cells with the learned potential PET-MAD, 64 runs (155 atoms): 3,953 to 5,178 s each on 4 vCPUs (AMD EPYC).", "r²SCAN relaxation, 128 runs (155 atoms): 99 to 904 s each on 16 vCPUs (AMD EPYC, Intel Xeon).", "HSE06 single point, 3 runs (155 atoms): 358 to 512 s each on 16 vCPUs (AMD EPYC)."]}